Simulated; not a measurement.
{"formula": "C10H10Cd2N4O10", "space_group": "P2_1/c", "property": "effective masses", "method": {"name": "r²SCAN+rVV10 without spin–orbit coupling or phonons, as the bare bands' conductivity masses, averaged over each edge's carriers at 300 K", "program": "The DFT code and BoltzTraP2 26.3.1"}, "notes": ["A carrier's mass is the harmonic mean over directions.", "The distance to the next band is the least at one k-point, among the states within 0.1 eV of the edge.", "A density-of-states mass gives the effective density of states at 300 K, and can lie under the conductivity mass where a band isn't parabolic.", "Values are capped at 50 mₑ. A heavier mass is only rough, and the interpolation's noise can make it far too light.", "Coordinates of k are in the reciprocal axes of the conventional cell.", "The remaining notes are on the crystal's structure and ground state.", "The gap in r²SCAN+rVV10 is typically 20 to 30% too narrow, by our tests."], "caution": "Some of these results are doubtful; see the notes after them.", "values": {"electron_mass_mₑ": 25, "electron_masses_by_direction_mₑ": {"along b": 9.0, "at 19° from the normal to the ab plane": "over 50", "at 19° from a": "over 50"}, "electron_mass_within_layers_mₑ": 18, "electron_density_of_states_mass_mₑ": 18, "effective_density_of_conduction_states_at_300_K_per_cm3": 1.9e+21, "conduction_bottom_at": "zone-boundary point k = (0.5, 0.5, 0)", "distance_to_the_next_conduction_band_eV": 0.0, "hole_mass_mₑ": 41, "hole_masses_by_direction_mₑ": {"along b": 21, "at 7° from [10−1]": 47, "at 14° from [101]": "over 50"}, "hole_mass_within_layers_mₑ": 36, "hole_density_of_states_mass_mₑ": 17, "effective_density_of_valence_states_at_300_K_per_cm3": 1.7e+21, "valence_top_at": "Γ", "distance_to_the_next_valence_band_eV": 0.0}, "structure": {"cell": {"a": 10.259, "b": 6.246, "c": 13.827, "beta": 127.7}, "sites": [["Cd", "4e", 0.2222, 0.1699, 0.187], ["C", "4e", 0.0135, 0.0501, 0.4551], ["C", "4e", 0.3102, 0.7182, 0.4611], ["C", "4e", 0.4454, 0.2331, 0.4932], ["C", "4e", 0.4143, 0.709, 0.6845], ["C", "4e", 0.4276, 0.7305, 0.5854], ["O", "4e", 0.0496, 0.5221, 0.71], ["O", "4e", 0.052, 0.0425, 0.6454], ["O", "4e", 0.0998, 0.2165, 0.4889], ["O", "4e", 0.2736, 0.6713, 0.6579], ["O", "4e", 0.4558, 0.2286, 0.7076], ["N", "4e", 0.4205, 0.2382, 0.3879], ["N", "4e", 0.3929, 0.7595, 0.9136], ["H", "4e", 0.0137, 0.5168, 0.7613], ["H", "4e", 0.0184, 0.1255, 0.8561], ["H", "4e", 0.1791, 0.694, 0.4054], ["H", "4e", 0.354, 0.2094, 0.5072], ["H", "4e", 0.3426, 0.7524, 0.8229]], "relaxed_in": "r²SCAN+rVV10", "starting_structure": "a measured one from the Crystallography Open Database"}, "ground_state": {"method": "r²SCAN+rVV10", "program": "dft", "energy_above_hull_meV_per_atom": 128, "magnetic_order": "none"}, "notes_on_the_results": {"notes": ["Electrons, whose edge lies at the zone-boundary point k = (0.5, 0.5, 0): 9.03 mₑ along b, 220 at 19° from the normal to the ab plane and 390 at 19° from a, with a harmonic mean of 25.5. Within the layers the mass runs from 9.03 mₑ along b to 350 at 5° from the normal to the bc plane, with a harmonic mean of 17.6, or 15.3 with the heavier counted as 50. Their density-of-states mass, with all bands and valleys, is 17.9 mₑ. Two bands meet at the edge, to within 5 meV.", "Holes, whose edge lies at Γ: 21.2 mₑ along b, 47.3 at 7° from [10−1] and 180 at 14° from [101], with a harmonic mean of 40.7. Within the layers the mass runs from 21.2 mₑ along b to 120 at 5° from the normal to the bc plane, with a harmonic mean of 36.1, or 29.8 with the heavier counted as 50. Their density-of-states mass, with all bands and valleys, is 16.8 mₑ. At the edge's own wavevector, the next band lies 0.03 eV lower. Among the states within 0.1 eV of the edge, that vertical distance falls to zero.", "The remaining notes are on the crystal's structure and ground state.", "The crystal's relaxation moved far from the starting structure.", "Its volume ends 8% smaller and its cell's b ends 10% shorter than in the measured structure from which it began. The calculation leaves out thermal and zero-point expansion."], "on_the_method": {"known_error": "We have no test on bands as narrow as its electrons' and holes', whose masses depend strongly on the functional, and whose real carriers often hop as small polarons."}}, "run_times": {"this_property": ["r²SCAN+rVV10 single point with band energies, 5 runs (72 atoms, 18 k-points): from 9 s (bands at 1 k-point) to 98 s (bands at 320 k-points) on 16 vCPUs (AMD EPYC), summing to 4.1 min.", "BoltzTraP2, band interpolation and Boltzmann transport (72 atoms, 4 bands, 61 irreducible k-points): 3 s on 4 vCPUs (Intel Xeon).", "Together these used 66 vCPU-minutes."]}}